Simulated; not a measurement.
{"formula": "NdMo6Se8", "space_group": "R-3", "property": "orbital make-up of the electronic states", "method": {"name": "r²SCAN, with Löwdin's projections of the states", "program": "our DFT code", "known_error": "In our tests on 61 crystals, our DFT code and VASP agreed within 0.05 eV on a centre and 1 point on a share nine times in ten, but another choice of orbitals often changes a share by 10 to 60% of itself, and typically moves a centre by 0.1 eV, or by 0.3 for an early metal's d and 0.7 for a metal's p."}, "notes": ["Our DFT code projects the states on free atoms' orbitals, made orthogonal by Löwdin's method, and our own script averages over energy, so counts and shares are approximate.", "A shell's centre is the mean energy of the middle 80% of its filled states, over all its element's atoms, and its marks are the means around their 10% and 90% points. Its count includes its share of the bonds, so a formally empty shell has one too.", "Energies are from the Fermi level, and states are counted down to −17 eV. A shell may have gaps between its marks, so its centre is a mean and needn't be a level. Weight in a distant band can pull a mark far out, and the centre too.", "Densities of states are of both spins, and are converged to about 5%, except beside narrow peaks and in dips. Those at the Fermi level are averaged over about 0.1 eV, so beside a steep edge they take in its tail.", "The rest of the states lies in shells that aren't named, such as most elements' outer s, or in no orbital, as between the atoms. Most metals' empty p shells aren't projected on, so their neighbours' counts and shares take in part of that weight.", "The d shell of Nd is wide enough to take in part of the neighbours' states, so its weight in the filled states and at the Fermi level can be too high.", "These states are calculated without spin–orbit coupling, which would split Se 4p.", "The remaining notes are on the crystal's structure and ground state.", "Nd is calculated as trivalent, with its 4f electrons held in the core, so their moment and levels are left out. Its PAW file is pslibrary's, regenerated with an added f projector that was set by agreement with VASP."], "structure": {"cell": {"a": 9.544, "c": 11.987}, "sites": [["Nd", "3a", 0, 0, 0], ["Mo", "18f", 0.0156, 0.168, 0.4078], ["Se", "6c", 0, 0, 0.2412], ["Se", "18f", 0.0023, 0.6283, 0.7491]], "relaxed_in": "r²SCAN", "starting_structure": "a calculated one from the Materials Project"}, "values": {"filled_shells": {"Nd 5d": {"electrons_per_atom": 1.8, "centre_eV": null, "lower_mark_eV": null, "upper_mark_eV": -0.8}, "Mo 4d": {"electrons_per_atom": 5.2, "centre_eV": -2.45, "lower_mark_eV": -6.0, "upper_mark_eV": -0.6}, "Se 4p": {"electrons_per_atom": 4.4, "centre_eV": -3.54, "lower_mark_eV": -5.5, "upper_mark_eV": -1.4}}, "states_at_the_fermi_level_per_eV_per_atom": 0.55, "mean_states_per_eV_per_atom_in_ranges_from_the_fermi_level": {"−1.5 to 0 eV": 0.74, "−0.3 to 0 eV": 0.47, "0 to 0.3 eV": 0.23, "0 to 1.5 eV": 0.16}, "shares_at_the_fermi_level_percent": {"Mo 4d": 65, "Se 4p": 29, "Nd 5d": 3, "the rest": 4}, "states_at_the_fermi_level_per_eV_per_atom_of_its_element": {"Nd 5d": 0.24, "Mo 4d": 0.88, "Se 4p": 0.29}}, "ground_state": {"method": "r²SCAN", "program": "our DFT code", "energy_above_hull_meV_per_atom": 0, "magnetic_order_without_4f_moments": "none"}, "notes_on_the_results": {"notes": ["Part of Nd 5d lies far down, among the s bands, which pull its lower mark down to −11.3 eV, and can pull its centre too, which comes out at −4.05 eV, so neither is given as a value.", "Within 1.5 eV of the Fermi level the density of states, per eV and atom and averaged over about 0.1 eV, is highest (1.19) at −0.80 eV. Unaveraged, it is under 0.002, as in a gap or a very light band, from about +0.18 to +1.03 eV.", "The remaining notes are on the crystal's structure and ground state.", "The ground state's Fermi level lies about 0.2 eV below a gap of about 0.9 eV, with 1 hole between them for every 15 atoms."]}, "run_times": {"this_property": ["Our DFT code, r²SCAN single point with density of states (15 atoms, 5×5×5 k-mesh, 10×10×10 k-mesh for the density of states): 44 s on 16 vCPUs (AMD EPYC)."]}}